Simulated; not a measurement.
{"formula": "Ta3VW", "space_group": "C2/m", "property": "relaxed structure and formation energy", "method": {"name": "r²SCAN", "program": "dft", "known_error": "On magnetic metals in our tests, it missed measured formation enthalpies by 0.08 eV per atom and volumes by 2% on average. Its competing phases and elements may have used any of our builds. Put on one zero, their energies agreed within 0.13 meV per atom in nine of ten, but about one magnetic run in fifty ended in another state."}, "notes": ["A learned potential took the relaxation's first steps, and DFT finished it. No distortion of lower symmetry was looked for, except any that an order of spins or orbitals brings, so the crystal may be unstable against one.", "The values with spin–orbit coupling rest on a further run, with no atom moved and the spins started along c. All the others leave it out.", "The hull is built from a list of measured and predicted phases of these elements, in the same method. Most of those were relaxed by a learned potential and then loosely by DFT, which in a few left the potential's cell as it was.", "In our tests the cohesive energies of 22 transition metals missed by 0.4 eV per atom on average, and a compound carries its elements' errors in proportion.", "The states at the Fermi level are averaged over about 0.1 eV.", "A label such as Ta1 counts that element's sites, in the structure's order.", "The formation energy is relative to bcc Ta, bcc V and bcc W.", "Our list of phases has no other structure of this formula, so none was compared.", "r²SCAN can give a metal moments that are too large, or that the real one lacks, and can choose the wrong order."], "values": {"formation_energy_eV_per_atom": -0.044, "energy_above_hull_meV_per_atom": 59, "cohesive_energy_eV_per_atom": 7.35, "band_gap_eV": 0.0, "states_at_fermi_level_per_eV_per_atom": 0.81, "unenhanced_sommerfeld_coefficient_mJ_per_K2_per_mol_of_atoms": 1.91, "density_g_per_cm3": 15.32, "volume_Å3_per_atom": 16.86, "magnetic_order": "antiferromagnetic", "kind_of_order_is_decided_in_this_method": true, "net_moment_μB_per_formula_unit": 0.0, "formation_energy_with_spin_orbit_eV_per_atom": -0.044, "band_gap_with_spin_orbit_eV": 0.0, "states_at_fermi_level_with_spin_orbit_per_eV_per_atom": 0.82, "dimensions_of_bonding": 3, "is_polar": false, "nearest_neighbours_Å": {"V–V": 2.68, "Ta–W": 2.71}, "neighbours": {"Ta1": "2 W at 2.71 and 3.32 Å, 4 V (2 at 2.75 and 2 at 3.21 Å) and 8 Ta at 2.79 to 3.22 Å", "Ta2": "4 W (3 at 2.78 and 1 at 2.83 Å), 3 V (2 at 2.82 and 1 at 2.83 Å) and 7 Ta at 2.88 to 3.21 Å", "Ta3": "3 W (1 at 2.75 and 2 at 2.77 Å), 3 V (1 at 2.78, 1 at 2.84 and 1 at 3.27 Å) and 8 Ta at 2.87 to 3.22 Å", "V": "1 V at 2.68 Å, 10 Ta (7 at 2.75 to 2.84 and 3 at 3.21 to 3.27 Å) and 3 W (2 at 3.25 and 1 at 3.26 Å)", "W": "9 Ta (8 at 2.71 to 2.83 and 1 at 3.32 Å), 3 V (2 at 3.25 and 1 at 3.26 Å) and 2 W at 3.25 Å"}, "lowest_mixture_of_other_formulas": [{"formula": "Ta3W", "space_group": "Immm", "share_of_atoms": 0.533, "formation_energy_eV_per_atom": -0.064, "structure_is_from": "Alexandria"}, {"formula": "Ta2V3W", "space_group": "R-3m", "share_of_atoms": 0.4, "formation_energy_eV_per_atom": -0.171, "structure_is_from": "Alexandria"}, {"formula": "Ta", "space_group": "P-42_1m", "share_of_atoms": 0.067, "formation_energy_eV_per_atom": -0.01, "lies_below_the_elements_reference": true, "structure_is_from": "the Materials Project"}], "energy_above_that_mixture_meV_per_atom": 59}, "structure": {"cell": {"a": 13.302, "b": 4.554, "c": 5.616, "beta": 97.72}, "sites": [["Ta", "4i", 0.0058, 0, 0.2539], ["Ta", "4i", 0.2016, 0, 0.6501], ["Ta", "4i", 0.3956, 0, 0.048], ["V", "4i", 0.4038, 0, 0.5453], ["W", "4i", 0.1995, 0, 0.1536]], "relaxed_in": "r²SCAN", "before_relaxation": {"source": "a calculated one from the Alexandria database", "space_group": "C2/m", "cell": {"a": 13.338, "b": 4.571, "c": 5.613, "beta": 97.68}, "sites": [["Ta", "4i", 0.0052, 0, 0.2551], ["Ta", "4i", 0.2016, 0, 0.6485], ["Ta", "4i", 0.3968, 0, 0.0474], ["V", "4i", 0.4064, 0, 0.5436], ["W", "4i", 0.1997, 0, 0.153]]}}, "run_times": {"relaxation_and_ground_state": ["The learned potential PET-OMat, first guess at the structure, which DFT may not use (10 atoms): 7 s on 4 vCPUs (AMD EPYC).", "r²SCAN single point, 2 runs (10 atoms): 13 s (50 k-points, spin-polarised) and 13 s (192 k-points, light settings) on 4 vCPUs (AMD EPYC).", "r²SCAN single point, 23 runs (spin-polarised): from 7 s (10 atoms, 192 k-points, light settings) to 65 s (20 atoms, 288 k-points) on 16 vCPUs (AMD EPYC), summing to 9.2 min.", "r²SCAN relaxation, 8 runs (spin-polarised): from 27 s (10 atoms, 240 k-points, 6 steps) to 65 s (20 atoms, 288 k-points, 4 steps) on 16 vCPUs (AMD EPYC), summing to 6.1 min.", "r²SCAN single point with band energies (20 atoms, 288 k-points, bands at 358 k-points, spin-polarised): 2.2 min on 16 vCPUs (AMD EPYC).", "r²SCAN single point with density of states (20 atoms, 60 k-points, 480-point k-mesh for the density of states, spin-polarised): 41 s on 16 vCPUs (AMD EPYC).", "r²SCAN+SOC single point with density of states (20 atoms, 60 k-points, 480-point k-mesh for the density of states): 3.4 min on 16 vCPUs (AMD EPYC).", "Together these used 5.8 vCPU-hours."]}}